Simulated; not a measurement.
{"formula": "C3H12B5NO10", "space_group": "P-1", "property": "Bader charges", "method": {"name": "r²SCAN+rVV10, with Bader's analysis of the density", "program": "our DFT code", "known_error": "In our tests on over 100 crystals, our DFT code's and VASP's mean charges of an element differed by 0.01 e in the median, and by about 0.3 e at most, in perchlorates, where our DFT code's match a calculation with all the electrons."}, "notes": ["Sites are numbered by element in the order of the structure's list, and are given only where an element's atoms differ by 0.05 e or more.", "A Bader charge is not an oxidation state: in a salt it's usually smaller, and in an alloy it also counts how the atoms share the space.", "Our own script averages the atoms' charges, and gives any maximum of the density on a bond between two like atoms of a non-metal or metalloid to those atoms.", "The remaining notes are on the crystal's structure and ground state.", "In a crystal of molecules, the gap in r²SCAN+rVV10 was typically 35 to 45% narrower than by G₀W₀ in our tests."], "values": {"mean_charges_e": {"C": 0.05, "H": 0.37, "B": 2.43, "O": -1.56, "N": -1.16}, "charges_of_unlike_sites_e": {"C1": 0.25, "C2": -0.05, "C3": -0.06, "H1": 0.47, "H2": 0.1, "H3": 0.62, "H4": 0.52, "H5": 0.07, "H6": 0.51, "H7": 0.66, "H8": 0.05, "H9": 0.09, "H10": 0.65, "H11": 0.66, "H12": 0.06, "O1": -1.44, "O2": -1.63, "O3": -1.62, "O4": -1.48, "O5": -1.62, "O6": -1.46, "O7": -1.62, "O8": -1.62, "O9": -1.64, "O10": -1.46}, "mean_basin_volumes_Å3": {"C": 9.9, "H": 3.8, "B": 1.5, "O": 17.0, "N": 12.7}}, "structure": {"cell": {"a": 7.82, "b": 8.81, "c": 8.565, "alpha": 68.83, "beta": 88.58, "gamma": 75.36}, "sites": [["C", "2i", 0.1534, 0.1307, 0.303], ["C", "2i", 0.2313, 0.0234, 0.4771], ["C", "2i", 0.334, 0.0129, 0.3291], ["H", "2i", 0.032, 0.3826, 0.2732], ["H", "2i", 0.0446, 0.1055, 0.2493], ["H", "2i", 0.1342, 0.5815, 0.4947], ["H", "2i", 0.1541, 0.3611, 0.1172], ["H", "2i", 0.1755, 0.9201, 0.5461], ["H", "2i", 0.2501, 0.3298, 0.3031], ["H", "2i", 0.2473, 0.7414, 0.032], ["H", "2i", 0.2751, 0.0861, 0.5503], ["H", "2i", 0.3466, 0.9022, 0.2984], ["H", "2i", 0.4125, 0.3944, 0.5065], ["H", "2i", 0.4449, 0.876, 0.0445], ["H", "2i", 0.4449, 0.0693, 0.3041], ["B", "2i", 0.0285, 0.2742, 0.6961], ["B", "2i", 0.2519, 0.0698, 0.8999], ["B", "2i", 0.2701, 0.3667, 0.7904], ["B", "2i", 0.2787, 0.5739, 0.9257], ["B", "2i", 0.4603, 0.5679, 0.6994], ["O", "2i", 0.1124, 0.6953, 0.4108], ["O", "2i", 0.0884, 0.1142, 0.8161], ["O", "2i", 0.1157, 0.3957, 0.6788], ["O", "2i", 0.2085, 0.6403, 0.0403], ["O", "2i", 0.2138, 0.4493, 0.9108], ["O", "2i", 0.3212, 0.9054, 0.9982], ["O", "2i", 0.3459, 0.1859, 0.8807], ["O", "2i", 0.4014, 0.4402, 0.6849], ["O", "2i", 0.4065, 0.6316, 0.8233], ["O", "2i", 0.4269, 0.3595, 0.4087], ["N", "2i", 0.1455, 0.3112, 0.2462]], "relaxed_in": "r²SCAN+rVV10", "starting_structure": "a measured one from the Crystallography Open Database"}, "ground_state": {"method": "r²SCAN+rVV10", "program": "our DFT code", "energy_above_hull_meV_per_atom": 64, "magnetic_order": "none"}, "notes_on_the_results": {"notes": ["The remaining notes are on the crystal's structure and ground state.", "Its volume ends 5% smaller than in the measured structure from which it began. The calculation leaves out thermal and zero-point expansion."]}, "run_times": {"this_property": ["Our DFT code, r²SCAN+rVV10 single point with Bader charges (62 atoms, 80 k-points): 34 s on 16 vCPUs (AMD EPYC)."]}}